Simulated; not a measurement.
{"formula": "CsBaFe2Cl8", "space_group": "C2/m", "property": "magnetic ordering temperature, exchange couplings and magnons", "method": {"name": "r²SCAN linear response, with a classical Monte Carlo", "program": "The DFT code and UppASD 6.0.2", "known_error": "For each of ten metals of 3d elements in our tests, it gave too high an ordering temperature, by a factor of up to two, and for SrFeO₃ by four."}, "notes": ["These values belong to the calculated collinear order, which may well not be the real one, and another order would have others.", "The spins are turned slightly, with all the electrons free to relax, and the energy is mapped on E = −Σ J e·e over pairs of unit vectors, so a positive J favours parallel spins.", "The response is on a k-mesh of 256 points, with 132 empty bands and a smearing of 0.1 eV.", "The response leaves out the U with which the crystal was relaxed.", "The model leaves out anisotropy, which can hold a collinear order against a small gain.", "The Curie–Weiss temperature is much rougher than an ordering temperature, and can have the wrong sign where couplings compete.", "A coupling's neighbours are the number of such pairs that an atom of its first site has, on average.", "An element's sites are numbered as they come in the structure.", "The remaining notes are on the crystal's structure and ground state.", "r²SCAN+U+rVV10 can choose the wrong magnetic order, or give one to a crystal that really has none."], "caution": "Some of these results are doubtful; see the notes after them.", "values": {"curie_temperature_K": null, "mean_field_temperature_K": null, "curie_weiss_temperature_K": 13, "model_keeps_the_order": false, "magnon_bandwidth_meV": null, "mean_spins_with_what_they_induce_μB": {"Fe": 4.49}, "chief_couplings": [{"pair": "Fe–Fe", "distance_Å": 5.47, "neighbours": 1, "J_meV": 1.72}, {"pair": "Fe–Fe", "distance_Å": 5.69, "neighbours": 1, "J_meV": 0.34}, {"pair": "Fe–Fe", "distance_Å": 6.07, "neighbours": 4, "J_meV": 0.5}, {"pair": "Fe–Fe", "distance_Å": 7.02, "neighbours": 2, "J_meV": 0.49}, {"pair": "Fe–Fe", "distance_Å": 7.04, "neighbours": 2, "J_meV": -1.05}, {"pair": "Fe–Fe", "distance_Å": 8.92, "neighbours": 2, "J_meV": 0.2}]}, "structure": {"cell": {"a": 9.887, "b": 7.039, "c": 10.844, "beta": 94.91}, "sites": [["Cs", "2a", 0, 0, 0], ["Ba", "2c", 0, 0, 0.5], ["Fe", "4i", 0.433, 0, 0.7397], ["Cl", "4i", 0.3173, 0, 0.5472], ["Cl", "4i", 0.3351, 0, 0.9164], ["Cl", "8j", 0.0725, 0.2459, 0.734]], "relaxed_in": "r²SCAN+U+rVV10 (U = 2.5 eV on Fe)", "starting_structure": "a calculated one from the Alexandria database"}, "ground_state": {"method": "r²SCAN+U+rVV10", "program": "dft", "energy_above_hull_meV_per_atom": 114, "magnetic_order": "ferromagnetic", "kind_of_order_is_decided_in_this_method": false}, "notes_on_the_results": {"notes": ["An oxide or a halide without a gap is often a false metal, whose couplings can be far from the real crystal's.", "In this calculation it is a metal. The moments on Cl2 (0.12 μB) and Cl3 (0.11 μB) count as induced, and not as spins.", "All of one atom's couplings add up to: Fe +3.29 meV. The model fades them out between 7 and 14 Å, and each sum is of the faded ones, though the chief couplings are given whole.", "Cooled in UppASD, the model ends in a spiral with a period of about 19 Å, 0.57 meV per spin below this order. That gain is 25.8% of the cooled state's energy. In that state the Fe–Fe pairs at 6.07 Å that are parallel in this order have a mean cosine of +0.42, and the Fe–Fe pairs at 7.04 Å that are parallel in this order have a mean cosine of −0.65.", "In a classical Monte Carlo (UppASD) the cooled state orders at 8.2 K, against 17 K in mean field. Since that state isn't the collinear order that was calculated, neither of its temperatures is given as a value. Couplings from small turns may not hold so far from the calculated order, so they suggest only that turning some spins would lower it.", "The remaining notes are on the crystal's structure and ground state.", "The crystal's relaxation moved far from the starting structure.", "The magnetic order is undecided, since the lowest states are too close to rank with confidence.", "The ground state's Fermi level lies about 0.1 eV above a gap of about 1.4 eV, with 1 electron between them for every 12 atoms, and less than 0.1 eV below a gap of about 1.5 eV, with 1 hole between them for every 12 atoms.", "The crystal comes out as a metal with its U, which suits insulators: a U favours moments, and an order of charges or orbitals that would open a gap can be missed."]}, "run_times": {"this_property": ["r²SCAN single point (12 atoms, 48 k-points, spin-polarised, light settings): 46 s on 4 vCPUs (Intel Xeon).", "r²SCAN single point with exchange couplings (12 atoms, 256 k-points, spin-polarised): 21 min on 16 vCPUs (Intel Xeon).", "UppASD, classical Heisenberg Monte Carlo temperature scan with the model's ground state (2 spins and 60 couplings per cell, supercells of some thousands of spins): 62 s on 16 vCPUs (AMD EPYC).", "Together these used 5.9 vCPU-hours."]}}